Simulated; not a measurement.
{"material": "amorphous SiO₂/largely crystalline HfO₂ with an oxide layer of 75% Lu and 25% Ba", "family": "dipole layers between amorphous silica and largely crystalline hafnia", "design": {"dopant": "Lu", "codopant": "Ba", "share": 25}, "added_cations_1e14_per_cm2": {"Ba": 1.81, "Lu": 5.44}, "method": "Learned potentials made this structure. NEP89 quenched the two films, and PET-MAD relaxed them, and then, with every mass set to 25 u, melted the middle of the stack at 5000 K, held it at 3200 K for 4.5 ps, cooled it to 1400 K in 9 ps and then to 100 K, and relaxed it. r²SCAN at 500 eV (PAW, Γ point, dipole correction) then relaxed it for up to 12 steps, towards 0.12 eV/Å. Atoms tagged 0 stayed where the potentials put them, and those tagged 2 moved as one body. The undoped stacks' and crystalline oxides' values were calculated beforehand in the DFT code, with the same PAW files. A threshold shift is the vacuum step of a blank, which is the same stack with a layer of HfO₂, less this stack's.", "check_against_measurements": "This method missed its check: for six elements, differences between mean shifts were 0.32 V off, where 0.25 was allowed and predicting no change gives 0.44. That supports a large change's direction, and not its size. The other quantities are unchecked. No measured shift was compared for Ba. No measured shift was compared for Lu.", "limits": "There is no silicon channel, gate metal or fixed charge, and the layer was put at the interface by hand. The potentials have no explicit long-range electrostatics. PET-MAD's energies favour large dipoles more than r²SCAN's do, so it probably exaggerates differences between layers. The slab's free faces can set its gap. The melt's height is fixed by an assumed volume for each oxide, which the added thickness mostly repeats.", "note": "This is one small glass. Its step scatters from glass to glass by 0.6 to 1.2 V, depending on the layer, so only the mean of many is a prediction. A state's shares are as the DFT code divides it among the atoms, and another division would give other shares.", "zero_of_the_shifts": "The blank only adds HfO₂ to HfO₂, which should shift nothing, yet its vacuum step lies 0.26 ± 0.05 V from that of the stack with no layer, for an unknown cause. So the zero of these shifts is unsure by about that much, and those from the blank were mostly more negative than the measured ones.", "threshold_shift_of_all_cells_V": {"mean": -0.548, "standard_error": 0.073, "cells": 128, "mean_from_the_stack_with_no_layer": -0.284}, "r2SCAN": {"vacuum_step_hafnia_less_silica_eV": -0.711, "slab_gap_eV": 4.274, "highest_filled_state_shares": {"Si": 0.0, "O": 0.93, "Hf": 0.04, "Lu": 0.03, "Ba": 0.0}, "lowest_empty_state_shares": {"Si": 0.01, "O": 0.43, "Hf": 0.54, "Lu": 0.02, "Ba": 0.0}, "threshold_shift_V": -1.264, "largest_force_left_eV_per_angstrom": 0.073, "dopants": {"Ba": {"effective_coordination_number": 6.63, "oxygen_bond_angstrom": 2.71, "share_of_its_oxygens_on_Si": 0.75, "share_of_its_oxygens_on_Hf": 0.5}, "Lu": {"effective_coordination_number": 4.67, "oxygen_bond_angstrom": 2.181, "share_of_its_oxygens_on_Si": 0.61, "share_of_its_oxygens_on_Hf": 0.5}}, "Si_O_Si_bridges": 38, "oxygens_on_one_Si": 20, "O_O_bonds": 0}, "structure_from_the_learned_potentials": {"cell_angstrom": [10.5, 10.5, 29.0], "elements": "Si Si O O O Si O Si Si O O Si O O Si O O O O O O Si O O Si Si Si Si O O O Si O O O O Si O Si O O O O O Si O O O Si O O Si O Si O O Si O O O Si O Si O O O O O Si O Si O O O O Hf O Hf O Hf O O Hf O Hf Hf O O Hf O O O Hf O Hf O Hf O O O Hf O Hf O Hf Hf O Hf O O O O O O O O O O O O Hf O O O O Hf Hf O O Hf O O O Hf Hf Hf O Hf O O Hf O O O O O Lu Lu Lu O Ba O Ba Lu O O O Lu O O Lu O O", "tags": "0110110001000111101101101011110110011101111111001001001110100000110001002121111122221222211212122111112211122121112121212212121212222122211122111111111111111111111", "positions_angstrom": [[5.265, 9.789, 6.096], [7.614, 5.763, 9.22], [1.019, 9.066, 13.974], [4.364, 3.748, 6.501], [8.841, 5.487, 10.25], [5.582, 8.298, 14.138], [2.082, 4.79, 7.151], [4.171, 7.804, 8.109], [0.012, 1.104, 6.823], [3.08, 5.619, 11.451], [4.382, 6.175, 7.829], [0.307, 8.926, 5.831], [2.952, 1.602, 7.306], [2.572, 2.742, 14.471], [9.024, 9.321, 10.921], [4.551, 3.942, 12.939], [5.81, 7.628, 12.667], [5.263, 8.869, 7.473], [0.294, 4.121, 11.331], [8.159, 0.158, 10.693], [6.665, 4.502, 8.621], [2.434, 6.925, 10.654], [1.814, 2.934, 9.013], [0.81, 10.486, 5.934], [9.222, 2.268, 15.316], [8.231, 9.89, 6.068], [1.322, 9.339, 12.431], [6.588, 7.885, 11.248], [5.832, 9.926, 14.377], [2.263, 0.213, 12.326], [0.596, 0.721, 8.321], [0.159, 6.175, 16.93], [9.242, 2.935, 13.833], [3.448, 6.298, 5.46], [4.139, 8.991, 5.17], [5.888, 9.033, 10.398], [3.202, 1.138, 11.376], [6.852, 2.555, 10.507], [2.056, 1.378, 8.639], [2.102, 8.059, 11.774], [9.359, 8.446, 9.585], [10.438, 9.656, 11.639], [6.609, 6.61, 10.197], [1.502, 5.285, 13.782], [10.426, 5.093, 10.142], [2.737, 2.751, 11.617], [1.498, 8.148, 5.04], [10.365, 4.466, 8.628], [4.029, 3.428, 14.442], [6.758, 9.815, 5.409], [2.825, 8.132, 7.251], [5.942, 3.427, 9.559], [8.307, 6.558, 7.92], [2.994, 7.885, 5.643], [3.517, 7.666, 9.636], [2.846, 0.665, 9.831], [3.708, 4.123, 11.546], [8.932, 0.849, 6.46], [8.091, 8.289, 11.787], [9.318, 9.075, 5.142], [3.603, 5.219, 6.721], [0.397, 2.699, 6.712], [4.455, 2.186, 7.107], [5.073, 0.924, 6.27], [4.655, 4.064, 10.27], [6.747, 7.767, 15.218], [5.297, 2.321, 8.506], [10.45, 8.149, 7.25], [1.056, 3.74, 7.821], [1.034, 6.348, 10.031], [9.045, 8.014, 8.079], [8.076, 9.159, 7.501], [2.108, 5.712, 23.9], [3.599, 9.568, 19.066], [9.103, 5.712, 23.897], [9.157, 8.732, 18.627], [9.094, 7.186, 20.022], [3.796, 5.915, 19.735], [1.663, 6.51, 16.372], [7.347, 0.82, 19.843], [9.096, 2.903, 23.956], [2.102, 0.462, 23.906], [0.354, 1.754, 23.534], [0.358, 0.5, 21.951], [8.985, 3.331, 18.489], [9.11, 9.591, 22.437], [9.108, 0.463, 23.908], [0.353, 3.226, 22.148], [3.855, 7.002, 23.532], [7.277, 2.219, 18.292], [5.755, 9.906, 20.259], [5.605, 8.152, 23.959], [7.348, 6.061, 19.852], [5.601, 0.461, 23.893], [2.781, 6.314, 14.735], [7.363, 0.495, 21.95], [2.106, 4.339, 22.429], [9.077, 4.64, 20.179], [2.029, 4.687, 20.293], [0.059, 2.15, 18.249], [5.597, 3.348, 18.678], [7.323, 7.451, 18.084], [9.1, 4.337, 22.431], [7.341, 5.748, 21.95], [0.435, 5.972, 19.879], [3.955, 0.843, 19.803], [8.831, 3.382, 16.416], [5.598, 4.342, 22.433], [2.108, 2.904, 23.957], [2.075, 7.169, 19.822], [2.105, 8.154, 23.958], [9.431, 6.162, 15.948], [2.104, 1.409, 19.999], [5.608, 1.987, 20.195], [7.36, 8.472, 22.147], [8.982, 1.989, 20.16], [5.6, 5.71, 23.911], [9.06, 9.928, 20.306], [3.843, 0.493, 21.945], [7.598, 10.06, 18.208], [5.606, 9.583, 22.429], [5.598, 2.902, 23.957], [4.01, 4.524, 18.318], [3.856, 8.468, 22.14], [8.132, 0.972, 15.347], [3.85, 1.752, 23.526], [7.361, 9.76, 16.079], [3.852, 3.216, 22.132], [5.675, 4.601, 20.307], [7.354, 7.001, 23.534], [0.358, 8.472, 22.137], [0.36, 5.749, 21.945], [7.348, 3.222, 22.138], [0.198, 0.9, 19.791], [0.358, 7.006, 23.528], [2.107, 9.59, 22.431], [3.859, 5.745, 21.948], [5.437, 8.581, 18.683], [4.293, 1.744, 17.924], [5.605, 7.104, 20.108], [7.351, 1.756, 23.528], [9.11, 8.152, 23.96], [7.177, 4.818, 18.162], [0.152, 7.351, 18.064], [5.5, 9.684, 16.945], [0.156, 4.913, 17.998], [7.453, 6.114, 16.404], [0.777, 3.424, 13.198], [2.215, 8.416, 17.991], [9.194, 9.046, 16.461], [6.882, 1.899, 13.037], [0.21, 1.624, 15.469], [2.088, 3.149, 17.218], [4.242, 0.506, 15.964], [3.992, 4.85, 15.285], [4.087, 7.839, 14.546], [5.075, 2.349, 15.036], [6.228, 0.485, 9.96], [2.432, 10.01, 16.431], [4.066, 7.237, 18.064], [0.479, 10.087, 15.694], [0.436, 9.829, 18.532], [4.786, 1.001, 11.51]]}, "structure_after_r2SCAN": {"cell_angstrom": [10.5, 10.5, 29.0], "elements": "Si Si O O O Si O Si Si O O Si O O Si O O O O O O Si O O Si Si Si Si O O O Si O O O O Si O Si O O O O O Si O O O Si O O Si O Si O O Si O O O Si O Si O O O O O Si O Si O O O O Hf O Hf O Hf O O Hf O Hf Hf O O Hf O O O Hf O Hf O Hf O O O Hf O Hf O Hf Hf O Hf O O O O O O O O O O O O Hf O O O O Hf Hf O O Hf O O O Hf Hf Hf O Hf O O Hf O O O O O Lu Lu Lu O Ba O Ba Lu O O O Lu O O Lu O O", "tags": "0110110001000111101101101011110110011101111111001001001110100000110001002121111122221222211212122111112211122121112121212212121212222122211122111111111111111111111", "positions_angstrom": [[5.265, 9.789, 6.096], [7.638, 5.746, 9.22], [1.011, 9.16, 14.012], [4.364, 3.748, 6.501], [8.864, 5.473, 10.254], [5.59, 8.431, 14.014], [2.082, 4.79, 7.151], [4.171, 7.804, 8.109], [0.012, 1.104, 6.823], [3.146, 5.629, 11.541], [4.382, 6.175, 7.829], [0.307, 8.926, 5.831], [2.952, 1.602, 7.306], [3.06, 2.523, 14.553], [9.07, 9.313, 10.909], [4.723, 3.901, 12.839], [5.767, 7.714, 12.552], [5.263, 8.869, 7.473], [0.345, 4.059, 11.307], [8.242, 0.174, 10.676], [6.665, 4.502, 8.621], [2.463, 6.91, 10.698], [1.822, 2.935, 9.01], [0.81, 10.486, 5.934], [9.303, 2.436, 15.085], [8.231, 9.89, 6.068], [1.354, 9.335, 12.471], [6.615, 7.904, 11.178], [5.878, 10.061, 14.172], [2.308, 0.195, 12.303], [0.596, 0.721, 8.321], [0.278, 6.324, 16.67], [9.241, 3.02, 13.579], [3.448, 6.298, 5.46], [4.139, 8.991, 5.17], [5.976, 9.026, 10.241], [3.262, 1.104, 11.349], [6.871, 2.58, 10.46], [2.056, 1.378, 8.639], [2.134, 7.99, 11.896], [9.387, 8.436, 9.575], [10.501, 9.602, 11.612], [6.632, 6.587, 10.194], [1.619, 5.004, 13.818], [10.448, 5.062, 10.16], [2.808, 2.722, 11.631], [1.498, 8.148, 5.04], [10.365, 4.466, 8.628], [4.348, 3.505, 14.418], [6.758, 9.815, 5.409], [2.825, 8.132, 7.251], [5.927, 3.44, 9.544], [8.307, 6.558, 7.92], [2.994, 7.885, 5.643], [3.509, 7.664, 9.65], [2.847, 0.657, 9.818], [3.763, 4.11, 11.544], [8.932, 0.849, 6.46], [8.104, 8.3, 11.755], [9.318, 9.075, 5.142], [3.603, 5.219, 6.721], [0.397, 2.699, 6.712], [4.455, 2.186, 7.107], [5.073, 0.924, 6.27], [4.613, 4.078, 10.198], [6.795, 7.915, 15.042], [5.297, 2.321, 8.506], [10.45, 8.149, 7.25], [1.056, 3.74, 7.821], [1.074, 6.313, 10.083], [9.045, 8.014, 8.079], [8.076, 9.159, 7.501], [2.228, 5.877, 23.642], [3.685, 9.689, 18.893], [9.223, 5.877, 23.639], [9.243, 8.849, 18.377], [9.214, 7.327, 19.773], [3.918, 6.078, 19.486], [1.794, 6.613, 16.106], [7.457, 0.98, 19.599], [9.216, 3.067, 23.698], [2.222, 0.626, 23.648], [0.474, 1.918, 23.276], [0.478, 0.665, 21.693], [9.09, 3.478, 18.248], [9.23, 9.756, 22.179], [9.228, 0.628, 23.65], [0.474, 3.391, 21.89], [3.975, 7.167, 23.275], [7.397, 2.354, 18.049], [5.868, 10.076, 20.015], [5.725, 8.316, 23.702], [7.456, 6.204, 19.602], [5.721, 0.626, 23.635], [2.838, 6.348, 14.442], [7.483, 0.659, 21.692], [2.226, 4.504, 22.171], [9.193, 4.787, 19.933], [2.142, 4.836, 20.027], [0.124, 2.244, 17.927], [5.714, 3.488, 18.416], [7.428, 7.583, 17.853], [9.221, 4.502, 22.173], [7.461, 5.913, 21.692], [0.555, 6.127, 19.627], [4.055, 0.993, 19.549], [8.927, 3.554, 16.17], [5.718, 4.506, 22.175], [2.228, 3.069, 23.699], [2.183, 7.321, 19.555], [2.225, 8.319, 23.7], [9.549, 6.32, 15.692], [2.195, 1.556, 19.715], [5.715, 2.144, 19.943], [7.48, 8.637, 21.89], [9.113, 2.144, 19.909], [5.72, 5.874, 23.653], [9.198, 10.074, 20.046], [3.963, 0.657, 21.687], [7.685, 10.187, 17.988], [5.726, 9.748, 22.171], [5.718, 3.067, 23.699], [4.14, 4.687, 18.078], [3.976, 8.633, 21.882], [8.351, 1.062, 15.198], [3.97, 1.917, 23.268], [7.424, 9.891, 15.89], [3.972, 3.381, 21.874], [5.808, 4.753, 20.046], [7.474, 7.166, 23.276], [0.478, 8.637, 21.88], [0.48, 5.914, 21.688], [7.468, 3.387, 21.88], [0.296, 1.032, 19.502], [0.478, 7.17, 23.27], [2.227, 9.755, 22.173], [3.98, 5.91, 21.691], [5.543, 8.737, 18.461], [4.381, 1.915, 17.698], [5.726, 7.265, 19.884], [7.471, 1.92, 23.271], [9.23, 8.317, 23.702], [7.31, 4.951, 17.914], [0.277, 7.505, 17.794], [5.559, 9.864, 16.744], [0.244, 5.066, 17.746], [7.572, 6.232, 16.156], [0.899, 3.212, 13.127], [2.362, 8.555, 17.699], [9.225, 9.135, 16.243], [7.0, 1.91, 12.918], [0.369, 1.904, 15.108], [2.189, 3.357, 17.044], [4.295, 0.763, 15.734], [4.123, 4.992, 15.08], [4.113, 7.949, 14.451], [5.552, 2.65, 15.053], [6.323, 0.494, 9.883], [2.523, 10.236, 16.255], [4.195, 7.387, 17.828], [0.505, 10.349, 15.693], [0.5, 9.999, 18.164], [4.841, 0.955, 11.432]]}, "run_times": ["melt and quench of 2 cells with the learned potential PET-MAD, 64 runs (163 atoms): 1,997 to 6,034 s each on 4 vCPUs (AMD EPYC, Intel Xeon).", "r²SCAN relaxation, 128 runs (163 atoms): 150 to 2,032 s each on 16 vCPUs (AMD EPYC, Intel Xeon).", "HSE06 single point, 4 runs (163 atoms): 460 to 1,134 s each on 16 vCPUs (AMD EPYC, Intel Xeon)."]}